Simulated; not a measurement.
{"formula": "Cu2SiTe3", "space_group": "Cc", "property": "doping limits", "method": {"name": "r²SCAN+rVV10 supercells of the charged native defects, at one k-point, corrected for their size, and set against HSE06's band edges", "program": "VASP 6.6.1, with our DFT code for the band edges and the permittivity, and pydefect 0.10.1 for the correction", "known_error": "Where two crystals' limits differed by 0.75 eV or more, the one with the lower value had reached the higher measured carrier density in 26 of 26 p-type pairs, mostly against three oxides, and 36 of 47 n-type ones, and in wide gaps the limits can be too hopeful by 0.7 eV or more."}, "notes": ["A limit is the Fermi level at which the first of these native defects costs nothing, and says nothing of whether a dopant dissolves or is shallow.", "The remaining notes are on the crystal's structure and ground state.", "The ground state's two gaps alone don't show whether spin–orbit coupling has inverted the bands.", "r²SCAN+rVV10 puts Cu's and Ag's filled d levels too high, so such a compound's gap is typically 0.6 to 1.1 eV too narrow, and can close.", "With spin–orbit coupling a gap in r²SCAN+rVV10 is usually too narrow, unless the bands are inverted, so it needn't be nearer the real one than the gap without."], "caution": "Some of these results are doubtful; see the notes after them.", "structure": {"cell": {"a": 7.191, "b": 12.532, "c": 7.208, "beta": 108.97}, "sites": [["Cu", "4a", 0, 0.0851, 0], ["Cu", "4a", 0.0127, 0.2534, 0.5045], ["Si", "4a", 0.0219, 0.415, 0.0201], ["Te", "4a", 0.3799, 0.084, 0.1345], ["Te", "4a", 0.3858, 0.2481, 0.6329], ["Te", "4a", 0.391, 0.4151, 0.1265]], "relaxed_in": "r²SCAN+rVV10", "starting_structure": "a calculated one from the Materials Project"}, "values": {"host_band_gap_eV": 0.87, "p_type_limit_above_valence_band_eV": -0.7, "n_type_limit_below_conduction_band_eV": 0.59, "growth_for_these_limits": "the only one that competing phases leave"}, "ground_state": {"method": "r²SCAN+rVV10", "program": "our DFT code", "energy_above_hull_meV_per_atom": 21, "magnetic_order": "none"}, "notes_on_the_results": {"notes": ["The limits are from vacancies of Cu, Si and Te; interstitial Cu, Si and Te; the antisites Te on Cu, Te on Si, Cu on Te, Si on Cu, Cu on Si and Si on Te. Net charges are in brackets, with any spin. With its electrons paired, each is taken at its usual charges, or, if it has none, at growing charges of both signs, up to one that is too great for it, and beyond 4 only as far as its ions' full charges lead. Unpaired electrons are tried where one of those states has a level for them. A listed state needn't be the defect's stable one anywhere in the gap, and at a high charge may include carriers that the host traps beside it. The supercell has 48 atoms, and its images lie 11.0 Å apart. There, at one mean-value k-point, away from Γ, VASP relaxed 64 defect structures with PBEsol, and then, with r²SCAN+rVV10, each defect's best at each charge that it held. A relaxation stops, often at its first step in the second functional, once it is predicted to gain under 4 meV more in the first or 8 meV in the second, and that gain is counted. One that runs out of steps may have up to 50 meV left. The size correction (after Kumagai and Oba) uses a static permittivity of 11.8 to 14.0 by axis, from our DFT code's perturbation theory with r²SCAN. That functional gives this crystal a direct gap of only 0.52 eV, so the permittivity is a rough one, from a coarse k-mesh that avoids the points of high symmetry.", "Aligned by the mean electrostatic potential, HSE06's valence-band top lies 0.38 eV below r²SCAN+rVV10's, and its conduction-band bottom 0.09 eV above r²SCAN+rVV10's, whose gap is 0.41 eV with the supercell's settings. These values leave out spin–orbit coupling, which narrows the ground state's gap by 0.15 eV. The chemical potentials are bounded by the crystal's competing phases, calculated in our DFT code with r²SCAN+rVV10 at 0 K. Any lower form of its own formula is ignored. These energies put the crystal 21 meV per atom above its competing phases of other formulas, which is within the functional's error, so it is taken as level with them, which narrows the chemical potentials' range or fixes them.", "p-type limit: −0.70 eV, counted from the valence-band top into the gap, and so inside the band. Only with the Fermi level there would Si on Cu (3+) cost nothing. This is with chemical potentials, counted from the elements at 0 K, of −0.10 eV for Cu, −0.02 eV for Si and −0.15 eV for Te, in equilibrium with solid Cu₄Si from our own calculations, solid Si₂Te₃ from our own calculations and solid Cu₃SiTe₄ from Alexandria. The limit depends on how stable solid Cu₄Si, solid Si₂Te₃ and solid Cu₃SiTe₄ really are, for which only a predicted structure was used.", "In that growth, with the Fermi level at the valence-band top, the formation energies, in the order in which the donors would pin it, are 2.10 eV for Si on Cu (3+), 0.76 eV for interstitial Cu (+), 2.08 eV for Si on Cu (2+, spin 1/2), 2.72 eV for interstitial Si (2+), 2.09 eV for Si on Cu (+), 2.27 eV for Te on Cu (+), 2.39 eV for Cu on Te (+) and 2.41 eV for interstitial Si (+, spin 1/2). Where a defect costs more at a greater charge, by these energies it never takes that charge with the Fermi level in the gap. Si on Cu (3+) has 4 Te at 2.56 to 2.66 Å, where Cu had 4 Te at 2.54 Å.", "n-type limit: 0.59 eV, counted from the conduction-band bottom into the gap. With the Fermi level there, the Cu vacancy (−) costs nothing. This is in the same growth. The limit depends on how stable solid Cu₄Si, solid Si₂Te₃ and solid Cu₃SiTe₄ really are, for which only a predicted structure was used.", "In that growth, with the Fermi level at the conduction-band bottom, the formation energies, in the order in which the acceptors would pin it, are −0.59 eV for the Cu vacancy (−), −0.34 eV for Cu on Si (2−, spin 1/2), −0.50 eV for Cu on Si (3−), 0.01 eV for Si on Te (2−), 0.39 eV for the Si vacancy (4−), 0.32 eV for the Si vacancy (3−, spin 1/2), 1.97 eV for Cu on Te (3−), 1.75 eV for Cu on Te (2−, spin 1/2), 1.77 eV for the Te vacancy (2−), 2.37 eV for interstitial Te (2−) and 1.51 eV for Cu on Te (−). Where a defect costs more at a greater charge, by these energies it never takes that charge with the Fermi level in the gap. Around the Cu vacancy (−), its 4 nearest Te (at first 2.54 Å away) move about 0.15 Å inwards.", "The Te vacancy (2+), the Te vacancy (+), interstitial Si (4+), interstitial Si (3+), Te on Cu (3+), Te on Cu (2+), Te on Si (2+), Te on Si (+), Cu on Te (3+) and Cu on Te (2+) are left out, since each doesn't hold that charge here, and takes electrons from the valence band or from distant atoms. Whether a defect holds a charge was tested only in PBEsol or r²SCAN, so a state that is left out might be held with the Fermi level between r²SCAN's band edge and HSE06's. The p-type limit lies beyond r²SCAN's own band edge, so such a state could pin the Fermi level sooner. A hole or an electron in a wide orbital that is made of a band's own states is taken to move with that band's edge from r²SCAN to HSE06. The formation energies above include that change, which is 0.75 eV for interstitial Si (2+), 0.38 eV for interstitial Si (+, spin 1/2), 0.38 eV for the Si vacancy (3−, spin 1/2) and 0.38 eV for Cu on Si (2−, spin 1/2). Far inside a band, a charge state that wasn't calculated can form first. So may one that the defect doesn't hold at the band's edge. Such a limit can therefore be too hopeful, by up to about 1 eV.", "The remaining notes are on the crystal's structure and ground state.", "Only estimates put some other structures of this formula higher, so one may still be lower. They rest on stored DFT results in our DFT code's r²SCAN, shifted by a fit to the scale of our DFT code's r²SCAN+rVV10. Only the shift depends on structures that a learned potential relaxed."]}, "run_times": {"this_property": ["Our DFT code, r²SCAN single point (12 atoms, 36 k-points): 15 s on 4 vCPUs (Intel Xeon 6975P-C).", "Our DFT code, r²SCAN single point (12 atoms, 135 k-points): 18 s on 16 vCPUs (AMD EPYC).", "Our DFT code, r²SCAN single point with band energies (12 atoms, 80 k-points, bands at 146 k-points): 3 s on one H100 GPU.", "Our DFT code, r²SCAN single point with band energies (12 atoms, 80 k-points, bands at 37 k-points): 42 s on 4 vCPUs (Intel Xeon Platinum 8488C).", "Our DFT code, r²SCAN single point with band energies (12 atoms, 80 k-points, bands at 15 k-points): 9 s on 16 vCPUs (AMD EPYC).", "Our DFT code, HSE06 single point with band energies (12 atoms, 60 k-points, bands at 4 k-points): 4.3 min on 16 vCPUs (AMD EPYC).", "Our DFT code, HSE06 single point (12 atoms, 60 k-points): 3.3 min on 16 vCPUs (AMD EPYC).", "Our DFT code, r²SCAN single point with band energies (12 atoms, 4×4×4 k-mesh, bands at 4 k-points): 17 s on 4 vCPUs (Intel Xeon 6975P-C).", "Our DFT code, r²SCAN DFPT permittivity and Born charges with their ground state (12 atoms, 3×3×3 k-mesh): 14 min on 4 vCPUs (Intel Xeon 6975P-C).", "Our DFT code, r²SCAN DFPT Γ-point phonons with their ground state (12 atoms, 3×3×3 k-mesh): 40 min on 16 vCPUs (Intel Xeon).", "pydefect, finite-size charge corrections, 83 runs: 2 to 3 s each on 4 vCPUs, summing to 2.9 min.", "Its runs, timed or not, include those on the perfect crystal, and any on an element, but not those behind its hull of competing phases."]}}